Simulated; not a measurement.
{"formula": "Sb2S3", "space_group": "Pnma", "property": "relaxed structure and ground state", "method": {"name": "revPBE", "program": "dft", "in_general": "The crystal is relaxed with density functional theory in a plane-wave PAW code, using revPBE, a GGA functional, with spin. DFT starts from a learned potential's guess (PET-MAD or PET-OMat) where that lies near the starting structure, and from the starting structure too where the guess goes far. A few collinear magnetic orders are tried wherever a moment survives, and the relaxation keeps the starting symmetry unless such an order lowers it. All this is at 0 K, for perfectly ordered crystals, without zero-point energy, spin–orbit coupling, a Hubbard U or long-range dispersion forces."}, "caution": "Some of these results are doubtful; see the notes after them.", "structure": {"cell": {"a": 15.58, "b": 3.888, "c": 11.357}, "sites": [["Sb", "4c", 0.035, 0.25, 0.164], ["Sb", "4c", 0.392, 0.25, 0.9621], ["S", "4c", 0.036, 0.25, 0.6252], ["S", "4c", 0.1591, 0.25, 0.3129], ["S", "4c", 0.3963, 0.25, 0.5517]], "relaxed_in": "revPBE", "starting_structure": "a measured one from the Crystallography Open Database", "before_relaxation": {"space_group": "Pnma", "cell": {"a": 11.314, "b": 3.837, "c": 11.234}, "sites": [["Sb", "4c", 0.0294, 0.25, 0.174], ["Sb", "4c", 0.3506, 0.25, 0.964], ["S", "4c", 0.0498, 0.25, 0.623], ["S", "4c", 0.2078, 0.25, 0.3081], ["S", "4c", 0.3751, 0.25, 0.5612]]}}, "values": {"volume_Å3_per_atom": 34.4, "density_g_per_cm3": 3.28, "formation_energy_eV_per_atom": -0.226, "band_gap_eV": 1.36, "least_direct_gap_eV": 1.48, "magnetic_order": "none"}, "measured": ["Measured at 293 K: a = 11.314 Å, b = 3.837 Å and c = 11.234 Å (Kyono et al., Physics and Chemistry of Minerals, 2002; COD 9007051). The relaxed volume is 41.1% larger. In the measured cell, the relaxed fractional coordinates put every atom within 0.56 Å of its measured place."], "notes_on_the_results": {"notes": ["Relaxed Sb₂S₃: space group Pnma, 20 atoms in the primitive cell, 34.40 Å³ per atom, 3.28 g/cm³", "Neighbours: Sb1 has 6 S (3 at 2.56 to 2.57 and 3 at 3.27 to 3.28 Å) [SbS₃ trigonal pyramid]. Sb2 has 5 S (1 at 2.45, 2 at 2.70 and 2 at 2.91 Å) [SbS₅ square pyramid]. S1 has 5 Sb (1 at 2.45, 2 at 2.91 and 2 at 3.28 Å). S2 has 3 Sb (1 at 2.57 and 2 at 2.70 Å). S3 has 3 Sb (2 at 2.56 and 1 at 3.27 Å, the nearest two 99° apart). The shortest Sb–Sb distance is 3.89 Å.", "The strongest bonds, judged by their lengths, form chains, and the shortest contact between those is Sb–S at 3.27 Å.", "DFT ends in this structure from a learned potential's guess, which lay near the starting structure.", "Formation energy: −0.226 eV per atom, from rhombohedral Sb (space group R-3m) and orthorhombic S₈ (space group Fddd).", "Magnetism: no moments survive from a start with parallel spins.", "Band gap (revPBE): 1.36 eV, indirect, from a point near k = (0, 0.05, 0) to the zone-boundary point k = (0, 0, 0.5). At their nearest, the two edges' k-points lie 0.29 Å⁻¹ apart. The least direct gap is 1.48 eV, at a point near k = (0, 0, 0.39). Here k is in the reciprocal axes of the conventional cell."], "on_the_method": {"caveats": ["Its layers, chains or molecules are all but unbound in this functional, so its volume probably depends on where the relaxation stopped."]}}, "run_times": {"this_calculation": ["revPBE single point (20 atoms, 20 k-points, spin-polarised): 28 s on 4 vCPUs (Intel Xeon).", "revPBE relaxation, 2 runs (20 atoms): 53 s (12 k-points, 6 steps) and 3.6 min (20 k-points, 25 steps) on 4 vCPUs (Intel Xeon).", "revPBE relaxation (20 atoms, 60 k-points, 2 steps): 17 s on 16 vCPUs (Intel Xeon).", "revPBE single point with band energies (20 atoms, 12 k-points, bands at 46 k-points): 11 s on 16 vCPUs (Intel Xeon).", "revPBE single point with band energies, 2 runs (20 atoms, 12 k-points): 14 s (bands at 7 k-points) and 21 s (bands at 17 k-points) on 4 vCPUs (Intel Xeon).", "Together these used 30 vCPU-minutes."]}}